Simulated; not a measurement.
{"property": "binding of a point defect to a dislocation", "host": "GaP", "host_structure": "zinc-blende", "dislocation": "perfect 60° dislocation", "burgers_vector": "1/2⟨110⟩, 3.86 Å long", "line": "⟨110⟩", "glide_plane": "{111}", "core": "P core", "form": "glide set, with a 5/7 ring and a single period (rings as seen along the line)", "defect": "Ga vacancy", "series": ["Substitutes for Ga, and its vacancy, at the perfect 60° dislocation (P core) in GaP, by defect", "Ga vacancy at the dislocations of GaP, by dislocation"], "definition": "The defect's energy in the perfect crystal less that at its best place found at the core, each over the same cell without it, so that a positive value means attraction. The defect is defined by the atoms added and removed, and may take any shape. The main value has the Fermi level at the middle of each method's own gap, and on each side the charge that HSE06 makes stable there, among those found. The cores' own bands keep their filling.", "cell": "A periodic cell of 576 atoms, 15.4 Å long along the line, has two straight dislocations of opposite sign. Each lies 19 Å from the nearest other, and the cell was strained to cancel its mean stress, except along the line. They were begun undissociated, and the cell is too small for widely split partials. The two cores are chemically unlike, and can carry opposite charges, which shifts each one's electrostatic potential. One dislocation takes the defect.", "method": "Plane-wave PAW DFT in our DFT code, at 0 K, with no vibrations or spin–orbit coupling. Every run has a cutoff of 330 eV (the middle of its fade, and below the program's default for many elements) and Gaussian smearing of 0.01 eV. r²SCAN relaxed the structures, at its own lattice. The values in HSE06 and a dielectric-dependent r²SCAN hybrid (10.7% exact exchange, which is 1/ε∞ in r²SCAN) are single points on those. Each supercell's energy follows our DFT code's search for lower electronic states, magnetic ones included. The reference is a perfect supercell of 576 atoms with the same length along the line. Forces are under 0.02 eV/Å, at the k-point (¼, ¼, ¼). Charged cells have Kumagai and Oba's correction, with r²SCAN's static permittivity (a mean of 11.4), and the two cells are aligned by the potential at the atoms farthest from the cores. A charge counts only where our own test finds its carriers bound to the defect, and not spread through the cell or along a core. A carrier that only a hybrid's own relaxation would trap is missed.", "search": "At the core the learned potential PET-MAD made 57 relaxations, from unlike sites and from random leaps. At each charge of the main search another learned potential relaxed 37 starts. In 192 more in all, a neighbour had filled the vacancy. DFT relaxed 45 structures: the lowest of those and some sites picked for their strain or bonding, and at other charges its own lowest and some with a bond opened. The perfect crystal was searched likewise, with 22 in DFT.", "known_errors": "This kind of calculation missed its small check against measurements. In Si, r²SCAN binds neutral O 44% and neutral B 90% more strongly than measured, and neutral Au 53% more weakly, though measurements average over sites. A weaker check of sites, mostly against images of nitride alloys, passed with 9 of 10: in eight cases in GaN, AlN and diamond (four from one experiment) r²SCAN puts the solute on the observed side of the core, as its size alone would, and in GaN it picks the dislocation that gathers more Al, but not the one that gathers more Mg. Binding energies in other hosts, and the charge levels, are unchecked. In 15 repeats, a cell with 1.8 times the atoms changed r²SCAN's binding by 0.025 eV (3%) on average, and by up to 0.08 eV (20%) for a charged dopant in GaAs. In 5, a longer line changed it by 0.016 eV (1%) on average. In 29 random cases, two searches from different seeds, one twice as wide and neither with exchanges of atoms, gave main values within 0.05 eV in 25. For a vacancy and an interstitial in SiC they differed by 0.6 and 0.7 eV (19 and 66%). In 6 cases the energy at some charge differed by over 0.1 eV, so the other charges and the levels are less sure. On 67 bindings in 14 semiconductors, r²SCAN in VASP differed by 0.024 eV (2%) on average, and at most by 0.18 eV (43%), for Cu in InP. That leaves out five in which VASP ended in another spin state, and those in which it gave no value. In 58 tests of r²SCAN, PBEsol and RPBE on small cells, these settings gave forces within 0.5% of those at 600 eV with the default cores.", "doubts": ["A charged defect's binding here includes the electrostatic potential of a charged line, which depends on the distance to the other core, and in a real crystal on its screening."], "charge": {"at_the_core": 1, "in_the_perfect_crystal": -2}, "binding_energy_eV": {"r²SCAN": 1.99, "HSE06": 2.52, "dielectric-dependent r²SCAN hybrid": 2.22}, "agreement": "All find attraction. They span 0.53 eV, or 24% of their mean size.", "by_charge": {"+3": {"r²SCAN at the core": "2 P + 2 Ga at 2.28–2.75 Å from the defect's middle, 0.0 μB, but not stable while the clean core is neutral, so the core itself may hold these carriers", "r²SCAN in the perfect crystal": "1 P + 3 Ga at 2.30–2.83 Å from the defect's middle, 0.0 μB"}, "+2": {"r²SCAN at the core": "2 P + 1 Ga at 2.16–2.56 Å from the defect's middle, 1.0 μB, but not stable while the clean core is neutral, so the core itself may hold these carriers", "r²SCAN in the perfect crystal": "1 P + 3 Ga at 2.32–2.56 Å from the defect's middle, 1.0 μB"}, "+1": {"r²SCAN at the core": "2 P + 1 Ga at 2.07–2.53 Å from the defect's middle, 0.0 μB", "r²SCAN in the perfect crystal": "2 Ga + 1 P at 1.96–2.37 Å from the defect's middle, 0.0 μB", "binding_eV": {"r²SCAN": 2.81, "HSE06": 2.84}}, "0": {"r²SCAN at the core": "3 P at 2.25–2.35 Å from the defect's middle, 1.0 μB", "r²SCAN in the perfect crystal": "3 Ga + 1 P at 1.92–2.35 Å from the defect's middle, 1.0 μB", "binding_eV": {"r²SCAN": 2.74}}, "−1": {"r²SCAN at the core": "2 P + 2 Ga at 1.98–2.57 Å from the defect's middle, 0.0 μB", "r²SCAN in the perfect crystal": "4 P at 2.20–2.24 Å from the defect's middle, 0.0 μB", "binding_eV": {"r²SCAN": 2.44, "HSE06": 2.73}}, "−2": {"r²SCAN at the core": "4 P at 2.07–2.40 Å from the defect's middle, 1.0 μB", "r²SCAN in the perfect crystal": "4 P at 2.15–2.33 Å from the defect's middle, 1.0 μB", "binding_eV": {"r²SCAN": 1.18}}, "−3": {"r²SCAN at the core": "4 P at 2.00–2.41 Å from the defect's middle, 0.0 μB", "r²SCAN in the perfect crystal": "4 P at 2.14–2.15 Å from the defect's middle, 0.0 μB", "binding_eV": {"r²SCAN": 0.71, "HSE06": 0.66}}}, "charge_levels": {"about": "Transitions between the charges that count, in eV above the perfect crystal's valence edge, so with no shallow, hydrogen-like ones. HSE06 has only the charges that r²SCAN makes stable, or nearly so, in or near its gap, at the core or in the crystal. The core's are given only within the window in which the clean core stays neutral, as judged by the clean array's bands and by opening or forming a bond to trap two carriers, with like trials of one. Here it's narrowed by a deeper trap, which separate runs found by relaxing a guest's charged form without the guest.", "r²SCAN": {"crystal's_gap": 1.85, "in_the_perfect_crystal": {"+3/+1": 0.11, "+1/−2": 0.65, "−2/−3": 0.9}, "window": [0.46, 1.11], "at_the_core": {"+1/−1": 0.87}, "binding_eV_with_the_Fermi_level_at_the_window's_ends": [2.81, 1.7]}, "HSE06": {"crystal's_gap": 2.23, "in_the_perfect_crystal": {"+3/+1": 0.37, "+1/−2": 1.01, "−2/−3": 1.12}, "window": [0.76, 1.51], "at_the_core": {"+1/−1": 1.21}, "binding_eV_with_the_Fermi_level_at_the_window's_ends": [2.84, 1.57]}}, "by_place": {"about": "r²SCAN's binding at each unlike place that it relaxed, with the charge −3 there and in the perfect crystal. It leaves out 5 where the defect didn't hold that charge or the other dislocation changed, which may be lower.", "columns": ["x from the core's middle (Å)", "y", "the clean site's volume (% over the crystal's)", "nearest atoms", "binding (eV)"], "rows": [[-2.0, 0.7, -1.5, "4 P at 2.00–2.41 Å from the defect's middle", 0.71], [-8.0, 10.3, 0.2, "4 P at 2.13–2.17 Å from the defect's middle", -0.02, "between the dislocations"]]}, "structures_in_r²SCAN": {"about": "Of the main states. Atoms are given in Å from the middle of the defect, with z along the line, and at the core y normal to {111}. The crystal's nearest neighbours are 2.36 Å apart.", "clean_core": {"period_ang": 3.86, "in_7.71_ang_of_line": {"rings_of_3_4_5_or_7_atoms": {"5": 2, "7": 6}, "atoms_without_their_four_usual_neighbours": {"P bonded to 2 Ga and 1 P": 2, "P bonded to 3 Ga and 1 P": 2}}, "shortest_and_longest_bonds_ang": {"Ga–P": [2.29, 2.52], "P–P": [2.21, 2.21]}, "least_and_greatest_bond_angle_deg": [85, 137]}, "at_the_core": {"ang_from_the_core's_middle": 0.8, "side": "level with its middle", "nearest_atoms": "2 P + 1 Ga at 2.07–2.53 Å from the defect's middle", "moment_added_to_the_cell_muB": 0.0, "charge_correction_eV": 0.07, "atoms": ["P -1.66 0.06 -1.22", "P 0.61 -2.18 0.19", "Ga 2.23 0.99 -0.69", "Ga -2.70 0.93 0.63", "P -1.86 0.00 2.68", "P -1.39 -3.09 0.39", "P 3.19 0.14 1.31", "Ga -2.44 -2.12 -1.47", "P 1.44 3.21 -0.88", "P 1.52 -3.05 -1.70", "P 0.02 -0.03 3.81", "Ga 1.97 0.95 3.13", "P -0.01 0.03 -3.89", "P 1.59 -3.12 1.93", "P -2.19 3.29 0.84", "P 3.15 0.13 -2.61", "Ga -2.46 -2.26 2.39", "Ga 0.20 4.00 1.01"]}, "in_the_perfect_crystal": {"nearest_atoms": "4 P at 2.15–2.33 Å from the defect's middle", "ang_off_its_site": 0.0, "host_atoms_that_moved_over_0.3_bonds": 0, "moment_added_to_the_cell_muB": 1.0, "charge_correction_eV": 0.26, "atoms": ["P 0.02 2.15 -0.04", "P -2.02 -0.74 -0.04", "P 1.04 -0.73 1.75", "P 1.09 -0.77 -1.91", "Ga -1.05 3.08 1.81", "Ga -3.26 -0.04 1.81", "Ga 0.06 -0.04 3.74", "Ga 3.23 -0.04 1.95", "Ga 1.11 -3.04 1.95", "Ga 2.12 3.13 0.00", "Ga -3.30 -0.04 -1.84", "Ga -2.25 -3.04 0.00", "Ga -1.06 3.13 -1.84", "Ga 1.08 -3.11 -1.89", "Ga 3.30 0.02 -1.89", "Ga -0.02 0.01 -3.82"]}}, "run_times": ["r²SCAN relaxation of the host alone in the dipole's cell, with a search for lower electronic states, in our DFT code (576 atoms): 45 s on one H100.", "a search of a defect's sites and shapes, with the learned potential PET-MAD, 2 runs (576 atoms): 156 to 199 s each on 16 vCPUs (AMD EPYC, Intel Xeon).", "r²SCAN relaxation of the defect in the dipole's cell, with a search for lower electronic states, in our DFT code, 45 runs (575 atoms): 44 to 184 s each on one H100.", "relaxations with a learned potential, and not DFT, 25 runs (575 atoms): 3 to 15 s each on one shared H100.", "HSE06 single point of the defect in the dipole's cell, with a search for lower electronic states, in our DFT code, 5 runs (575 atoms): 83 to 99 s each on one H100.", "HSE06 single point of the host alone in the dipole's cell, with a search for lower electronic states, in our DFT code (576 atoms): 85 s on one H100.", "r²SCAN relaxation of carriers that the clean core traps, in the dipole's cell, with a search for lower electronic states, in our DFT code, 8 runs (576 atoms): 46 to 149 s each on one H100.", "r²SCAN relaxation of the host after the guest has left, in the dipole's cell, with a search for lower electronic states, in our DFT code, 2 runs (576 atoms): 64 s each on one H100.", "HSE06 single point of carriers that the clean core traps, in the dipole's cell, with a search for lower electronic states, in our DFT code, 2 runs (576 atoms): 87 to 97 s each on one H100.", "dielectric-dependent r²SCAN hybrid single point of the defect in the dipole's cell, with a search for lower electronic states, in our DFT code (575 atoms): 116 s on one H100.", "dielectric-dependent r²SCAN hybrid single point of the host alone in the dipole's cell, with a search for lower electronic states, in our DFT code (576 atoms): 116 s on one H100.", "r²SCAN relaxation of the host alone in the perfect supercell, with a search for lower electronic states, in our DFT code (576 atoms): 35 s on one H200.", "r²SCAN relaxation of the defect in the perfect supercell, with a search for lower electronic states, in our DFT code, 22 runs (575 atoms): 43 to 297 s each on one H100.", "HSE06 single point of the defect in the perfect supercell, with a search for lower electronic states, in our DFT code, 5 runs (575 atoms): 87 to 127 s each on one H100.", "HSE06 single point of the host alone in the perfect supercell, with a search for lower electronic states, in our DFT code (576 atoms): 79 s on one H200.", "dielectric-dependent r²SCAN hybrid single point of the defect in the perfect supercell, with a search for lower electronic states, in our DFT code (575 atoms): 131 s on one H100.", "dielectric-dependent r²SCAN hybrid single point of the host alone in the perfect supercell, with a search for lower electronic states, in our DFT code (576 atoms): 112 s on one H200."]}